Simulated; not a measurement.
{"formula": "MnGeAsO", "space_group": "P4/nmm", "property": "lattice thermal conductivity", "of": {"temperature_K": 300}, "method": {"name": "harmonic phonons by finite displacements in r²SCAN+rVV10", "program": "Our DFT code for the forces and phonopy 4.13 for the interpolation, with our own scripts for the force constants and sums", "known_error": "In our tests of r²SCAN, 11 of 136 crystals with a measured structure had an imaginary mode, and in 7 crystals whose lowest mode was at 20i to 73i cm⁻¹, VASP's lay within 9 cm⁻¹ of it."}, "notes": ["The electrons are smeared by 0.15 eV, which weakens any anomaly that comes from the Fermi surface.", "The k-points can move a metal's low modes far: in our tests a denser mesh raised one by half in one metal, and made a large imaginary one real in another.", "The remaining notes are on the crystal's structure and ground state.", "r²SCAN+rVV10 can give a metal moments that are too large, or that the real one lacks, and can choose the wrong order."], "caution": "Some of these results are doubtful; see the notes after them.", "values": {"conductivity_W_per_m_K": null}, "structure": {"origin_choice": 2, "cell": {"a": 3.622, "c": 10.066}, "sites": [["Mn", "2a", 0.75, 0.25, 0], ["Ge", "2c", 0.25, 0.25, 0.3981], ["As", "2c", 0.25, 0.25, 0.8354], ["O", "2b", 0.75, 0.25, 0.5]], "relaxed_in": "r²SCAN+rVV10", "starting_structure": "a calculated one from the Open Quantum Materials Database"}, "ground_state": {"method": "r²SCAN+rVV10", "program": "our DFT code", "energy_above_hull_meV_per_atom": 471, "magnetic_order": "antiferromagnetic"}, "notes_on_the_results": {"notes": ["No conductivity was calculated, since the Boltzmann equation needs every phonon to be real.", "The imaginary modes weren't calculated again with more k-points, although too few can make one where the bands are steep.", "There are imaginary modes at 2 of the 6 wavevectors that were calculated. The lowest calculated mode is 210i cm⁻¹ at A. It has 100% of its kinetic energy on O, and moves the atoms mostly perpendicular to c. O moves furthest. So in r²SCAN the crystal would distort at 0 K, but that functional can invent such a mode in a magnetic metal. In our test it gave a stable ferromagnet (hcp Co) a mode of about 250i cm⁻¹ in two codes, where PBEsol has a real one at 266 cm⁻¹.", "The remaining notes are on the crystal's structure and ground state.", "The crystal's relaxation moved far from the starting structure.", "Another structure of this formula, one from OQMD in space group P4/nmm too but with its atoms arranged differently, lies 130 meV per atom below the crystal."]}, "run_times": {"this_property": ["Our DFT code, r²SCAN+rVV10 single point, 25 runs (spin-polarised): from 14 s (8 atoms, 800 k-points) to 2.0 min (16 atoms, 400 k-points) on 16 vCPUs (AMD EPYC), summing to 33 min.", "phonopy, phonon spectrum and thermal properties from given force constants (8 atoms): 2 s on 4 vCPUs (AMD EPYC).", "phonopy, phonon density of states from given force constants (8 atoms): 2 s on 4 vCPUs (AMD EPYC).", "Together these used 8.9 vCPU-hours."]}}